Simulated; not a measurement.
{"material": "amorphous Si₄₉Al₂₆B₂₅ oxide", "nominal_atomic_percent": {"Al": 9.47, "B": 9.11, "O": 63.57, "Si": 17.85}, "how_its_cells_were_made": "The learned potential PET-MAD-S 1.6 cooled 6 melts of about 99 atoms (starting temperature 4000 to 4500 K) at 110 to 120 K/ps, with its pressure corrected to DFT's, to 45% of their starting temperature, and then to 300 K in a few ps. VASP, in r²SCAN+rVV10 without spin, then relaxed each glass's atoms and volume at 0 K. Springs kept the hot anions from pairing. So fast a quench leaves more disorder than a real glass has, and the composition may really crystallise or unmix.", "caution": "Some of these results are doubtful; see the notes after them.", "cell": "Number 6 of 6. One cell's values scatter about the glass's.", "atoms_in_the_cell": {"Al": 9, "B": 9, "O": 61, "Si": 17}, "structure": {"method": "A learned potential's quench, last relaxed in r²SCAN+rVV10 by our DFT code.", "cubic_cell_side_angstrom": 11.045, "positions_angstrom": {"Al": [[1.84, 3.23, 6.73], [0.43, 3.94, 3.81], [4.57, 1.74, 1.16], [0.98, 6.57, 5.75], [4.33, 8.76, 11.04], [8.62, 2.28, 6.39], [4.78, 10.75, 3.8], [10.5, 3.68, 8.54], [10.34, 6.73, 3.34]], "B": [[10.86, 2.22, 6.06], [4.98, 7.6, 7.89], [4.49, 10.89, 6.12], [1.74, 5.19, 8.06], [4.19, 9.74, 8.32], [7.59, 6.69, 3.71], [4.69, 3.57, 6.46], [8.29, 10.5, 0.31], [3.06, 10.59, 1.59]], "O": [[9.67, 5.12, 8.84], [7.64, 3.38, 5.52], [8.5, 5.84, 0.04], [4.46, 10.83, 7.47], [5.95, 8.66, 0.62], [1.74, 5.29, 6.69], [7.02, 5.34, 8.98], [4.14, 9.83, 9.65], [10.51, 4.12, 0.49], [9.54, 5.6, 2.36], [3.88, 0.44, 2.4], [2.38, 5.05, 0.27], [1.61, 0.59, 9.36], [4.0, 8.51, 7.65], [8.22, 1.37, 2.74], [8.21, 1.43, 7.88], [0.9, 1.61, 7.05], [2.22, 6.07, 8.92], [3.5, 2.96, 6.62], [1.56, 3.99, 2.54], [3.79, 7.2, 10.65], [10.38, 10.87, 8.31], [1.51, 2.54, 0.21], [10.4, 2.35, 9.65], [3.83, 1.36, 10.69], [8.07, 9.81, 1.35], [0.8, 3.05, 5.3], [6.26, 1.64, 1.13], [7.26, 7.55, 2.7], [10.26, 2.86, 3.25], [3.58, 10.1, 5.27], [9.59, 9.41, 5.13], [10.52, 7.24, 6.35], [3.83, 3.22, 1.57], [7.95, 9.91, 8.22], [2.06, 7.9, 5.59], [1.64, 10.11, 7.18], [7.9, 7.91, 6.59], [6.0, 9.77, 3.12], [10.34, 11.01, 3.09], [1.98, 0.1, 0.94], [10.28, 1.46, 1.08], [6.38, 3.22, 3.21], [8.83, 6.99, 4.39], [8.57, 7.5, 9.12], [6.11, 8.1, 8.5], [5.52, 3.74, 7.55], [8.08, 3.58, 1.26], [10.09, 3.21, 6.92], [3.46, 9.34, 1.42], [8.57, 0.11, 10.31], [1.09, 10.14, 4.63], [5.3, 0.52, 5.28], [6.9, 5.62, 4.11], [10.86, 8.35, 3.13], [0.38, 5.7, 4.3], [5.08, 4.06, 5.25], [4.46, 4.84, 9.71], [4.9, 6.28, 7.6], [1.26, 3.91, 8.39], [9.91, 1.39, 5.54]], "Si": [[3.24, 5.81, 10.19], [9.14, 4.79, 1.07], [10.83, 2.6, 0.11], [6.55, 4.07, 4.57], [9.25, 7.94, 5.72], [2.29, 1.06, 10.72], [9.84, 1.43, 2.69], [8.81, 0.16, 8.59], [2.07, 9.48, 5.73], [6.71, 8.9, 1.98], [7.64, 8.35, 8.13], [5.52, 5.04, 8.49], [8.45, 5.92, 9.48], [2.4, 3.78, 1.24], [0.85, 0.25, 7.97], [7.24, 2.47, 2.08], [10.71, 9.73, 3.97]]}}, "density": {"method": "The volume that VASP's r²SCAN+rVV10 gave after the learned potential's quench.", "known_error": "It was 4% from the measured density (root mean square) in 45 oxide glasses and dense films.", "g_per_cm3": 2.21}, "thermal_conductivity": {"method": "Calculated by the harmonic theory of Allen and Feldman, in r²SCAN+rVV10 without spin, by our plane-wave PAW DFT code. That relaxed the cell's atoms again at its volume, to 0.003 eV/Å, and found its force constants by perturbation theory, at 500 eV and Γ. They were interpolated to 4×4×4 wavevectors, with the long-ranged forces of the Born charges. A mode's diffusivity sums its couplings to the others by the heat flux, and we gave that sum's delta function a Gaussian's standard deviation of 1.7 meV, which is four spacings of the lower half of the modes. The modes have Bose–Einstein statistics, and the structure is frozen at every temperature. Anharmonicity, the long free paths of sound waves, any electrons' heat and a film's interfaces are left out.", "known_error": "It usually reads low, and it failed its check on films. For about 55 bulk oxide glasses at room temperature, it gave a median 0.8 of the measured value, and 0.65 to 1.1 for eight in ten. About a quarter of those were measured as diffusivities, which we multiplied by our own heat capacities. For 19 oxide and nitride films the median was 0.8 too, but that range was 0.5 to 1.6, and it predicted the changes between one laboratory's films no better than assuming none. In–Zn and In–Ga–Zn oxides read 0.45 to 0.75, and no oxide of Hf or Zr could be checked. Other temperatures are nearly unchecked, and the cold values can be much lower still, as Si₃N₄'s was at 100 K.", "at_300_k_w_per_m_k": 0.83, "along_x_y_and_z_at_300_k_w_per_m_k": [0.717, 0.851, 0.921], "by_temperature_w_per_m_k": {"100 K": 0.413, "150 K": 0.572, "200 K": 0.685, "250 K": 0.767, "300 K": 0.83, "400 K": 0.916, "500 K": 0.971, "600 K": 1.01}}, "dielectric_response": {"method": "Perturbation theory in r²SCAN+rVV10 by our DFT code, on a shifted 2×2×2 mesh, with the ions' part from the harmonic modes at Γ. One soft mode can dominate that part in a cell.", "known_error": "These weren't themselves checked against measurements. In 356 oxide cells both constants were a median 2% above those of a method in VASP, whose static constant erred by about 25% against measured oxides. That one was 1.6 to 1.8 times too high for five of nine films with much La or Zr, and only 0.4 to 0.6 of the four highest measured constants, those of Nb₂O₅, SrTa₂O₆, LaLuO₃ and a bismuth borate.", "electronic_dielectric_constant": 2.21, "static_dielectric_constant": 4.21, "mean_born_charges_e": {"Al": 2.64, "B": 2.13, "O": -1.61, "Si": 3.24}}, "notes_on_the_results": {"caution": ["In this cell, as last relaxed in r²SCAN+rVV10 by our DFT code, boron has only two neighbours within 2 Å at 1 of 9 sites. The learned potential's fast quench often leaves such atoms, which a real glass needn't have. In r²SCAN+rVV10, cells with them typically have a harmonic mode at 1,800 to 2,100 cm⁻¹, which cells without them lack."]}, "run_times": ["r²SCAN+rVV10 relaxation, perturbation theory with a field and Allen–Feldman sums in our DFT code (96 atoms): 360 s on 16 vCPUs (AMD EPYC)."]}